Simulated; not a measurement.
{"formula": "MgGeP2", "space_group": "I-42d", "property": "point defect", "of": {"defect": "interstitial H"}, "method": {"name": "DD-RSH-CAM supercell at one k-point, with the atoms held where r²SCAN left them after a search in PBEsol, and corrected for its size", "program": "VASP 6.6.1, with our DFT code for the band gap and the permittivities, and pydefect 0.10.1 for the correction", "known_error": "Hydrogen's levels were 0.13 eV from measured ones on average in eight semiconductors."}, "notes": ["Charges from +1 to −1 were calculated, in a supercell of 48 atoms whose images lie 10.5 Å apart. There, at one mean-value k-point, away from Γ, VASP relaxed ten defect structures with PBEsol, and then, with r²SCAN, the best at each charge that the defect held. A relaxation stops, often at its first step in the second functional, once it is predicted to gain under 4 meV more in the first or 8 meV in the second, and that gain is counted. One that runs out of steps may have up to 50 meV left. The size correction (after Kumagai and Oba) uses a static permittivity of 10.4 to 11.0 by axis.", "Only its likeliest places were calculated, so a lower one may have been missed. Only the nearest neighbours are listed, so longer bonds may be left out.", "The remaining notes are on the crystal's structure and ground state.", "The gap in r²SCAN is typically 20 to 30% too narrow, by our tests."], "values": {"host_band_gap_eV": 2.23, "stable_charges": [1, -1], "transition_levels": [{"charges": "+1/-1", "above_valence_band_eV": 1.66, "below_conduction_band_eV": 0.57}]}, "structure": {"cell": {"a": 5.765, "c": 10.616}, "sites": [["Mg", "4a", 0, 0, 0], ["Ge", "4b", 0, 0, 0.5], ["P", "8d", 0.2804, 0.25, 0.125]], "relaxed_in": "r²SCAN", "starting_structure": "a calculated one from the Materials Project"}, "ground_state": {"method": "r²SCAN", "program": "our DFT code", "energy_above_hull_meV_per_atom": 4, "magnetic_order": "none"}, "notes_on_the_results": {"notes": ["VASP then ran DD-RSH-CAM on three of the defect's structures and on the perfect cell, with the atoms held. Those are the states that were stable in r²SCAN or might become so, and the hybrid hasn't tested any other charge. The valence-band top is the perfect cell's highest level, moved by r²SCAN's step from its k-point to the true top, and the gap of 2.2 eV is DD-RSH-CAM's by our DFT code. DD-RSH-CAM's share of exact exchange falls from 100% at short range to 12% at long range, which is the inverse of the crystal's electronic permittivity, and is half way between at 0.4 Å.", "As the Fermi level rises through the gap, the defect's charge goes from +1 to −1. (+1/−1) lies 1.66 eV above the valence-band top and 0.57 eV below the conduction-band bottom. It takes more than one electron at once (negative U), and there the charge 0 lies 0.33 eV higher.", "Counting from the valence-band top, the study from r²SCAN's energies, in HSE06's gap of 2.1 eV, has (+1/−1) at 1.49 eV. That puts (+1/−1) 0.62 eV below HSE06's conduction-band bottom.", "At a charge of +1, it has 1 P at 1.41 Å. At a charge of −1, it has 1 Ge at 1.79 Å and 2 Mg at 2.12 to 2.24 Å."]}, "run_times": {"this_property": ["Our DFT code, r²SCAN DFPT permittivity and Born charges with their ground state (8 atoms, 5×5×5 k-mesh, further k-points of its own for the field's response): 41 s on 4 vCPUs (Intel Xeon 6975P-C).", "Our DFT code, RPA@r²SCAN dielectric matrix at one q-point with its ground state (8 atoms, 4 k-points, 736 empty bands, 150 eV screening cutoff): 8 s on 16 vCPUs (AMD EPYC).", "Our DFT code, DD-RSH-CAM single point (8 atoms, 75 k-points): 21 s on 16 vCPUs (Intel Xeon).", "Our DFT code, DD-RSH-CAM's screened stand-in single point with band energies (8 atoms, 75 k-points, bands at 2 k-points): 45 s on 16 vCPUs (AMD EPYC).", "Our DFT code, r²SCAN single point (8 atoms, 75 k-points): 6 s on 4 vCPUs (AMD EPYC).", "Our DFT code, HSE06 single point with band energies (8 atoms, 75 k-points, bands at 2 k-points): 31 s on 16 vCPUs (AMD EPYC).", "Our DFT code, r²SCAN single point with band energies (8 atoms, 5×5×5 k-mesh, bands at 4 k-points): 6 s on 4 vCPUs (AMD EPYC).", "Our DFT code, r²SCAN DFPT Γ-point phonons, permittivity and Born charges with their ground state (8 atoms, 5×5×5 k-mesh, further k-points of its own for the field's response): 55 s on 4 vCPUs (AMD EPYC 9R45).", "pydefect, finite-size charge corrections, 19 runs: 2 to 3 s each on 4 vCPUs, summing to 44 s.", "Its runs, timed or not, include those on the perfect crystal, and the semilocal search for the defect's structures."]}}